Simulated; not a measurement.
{"formula": "Ba2CaWO6", "space_group": "C2/m", "property": "Seebeck coefficient against doping and temperature", "of": {"carriers": "holes"}, "method": {"name": "Boltzmann equation at a constant relaxation time, on r²SCAN's bands with spin–orbit coupling", "program": "The DFT code and BoltzTraP2 26.3.1", "known_error": "In our only tests with gaps over 1 eV in r²SCAN, on three oxides and TiCoSb, whose gaps reach 2.2 eV, it fell short of all 14 measured coefficients, typically by a third."}, "notes": ["BoltzTraP2 interpolated the bands from 323 k-points that symmetry leaves distinct, and misses further points near the edges by about 1 meV.", "Each mass is that of one parabolic band with as many holes and the same conductivity or Seebeck coefficient.", "The values without an axis are for grains of all orientations side by side. In so low a symmetry the axes are the conductivity's principal ones, which are found anew at each doping and temperature.", "While one sign of carrier conducts, the coefficient depends on how the relaxation time changes with energy, and not on its length. The second set of values has scattering in proportion to the density of states, which in doped crystals missed measurements by more, nearly always falling short, and sometimes had the wrong sign.", "Doping only moves the Fermi level in the static crystal's bands, which is crude at 10²¹ per cm³. Phonon drag and polarons are left out, and whether the crystal can be so doped or so heated isn't calculated.", "The remaining notes are on the crystal's structure and ground state.", "In a wide-gap oxide of Ti, V, Nb, Ta, Mo or W, the gap in r²SCAN is typically 0 to 15% below the measured edge of absorption, by our tests."], "caution": "Some of these results are doubtful; see the notes after them.", "values": {"net_doping_per_cm3": [1e+18, 1e+19, 1e+20, 1e+21], "seebeck_coefficient_microvolt_per_K": {"300 K": [789, 591, 393, 198], "600 K": [846, 648, 449, 251], "900 K": [876, 678, 480, 281]}, "seebeck_coefficient_with_scattering_by_density_of_states_microvolt_per_K": {"300 K": [761, 563, 366, 178], "600 K": [830, 631, 433, 236], "900 K": [863, 665, 467, 269]}, "seebeck_coefficient_by_axis_microvolt_per_K": {"best conducting": {"300 K": [787, 589, 391, 196], "600 K": [845, 647, 448, 250], "900 K": [875, 676, 478, 279]}, "second": {"300 K": [786, 587, 389, 194], "600 K": [846, 647, 449, 251], "900 K": [878, 680, 481, 283]}, "third": {"300 K": [796, 598, 400, 206], "600 K": [848, 649, 451, 252], "900 K": [876, 678, 480, 280]}}, "conductivity_over_relaxation_time_1e18_per_ohm_m_s": {"300 K": [0.0088, 0.088, 0.87, 8.6], "600 K": [0.0077, 0.077, 0.77, 7.5], "900 K": [0.0067, 0.067, 0.67, 6.5]}, "conductivity_over_relaxation_time_by_axis_1e18_per_ohm_m_s": {"best conducting": {"300 K": [0.0094, 0.094, 0.94, 9.1], "600 K": [0.0082, 0.082, 0.81, 8.0], "900 K": [0.007, 0.07, 0.7, 6.8]}, "second": {"300 K": [0.009, 0.09, 0.89, 8.7], "600 K": [0.0077, 0.077, 0.77, 7.5], "900 K": [0.0067, 0.067, 0.67, 6.6]}, "third": {"300 K": [0.0079, 0.079, 0.79, 7.9], "600 K": [0.0072, 0.072, 0.72, 7.1], "900 K": [0.0063, 0.063, 0.62, 6.1]}}, "fermi_level_below_the_valence_band_top_eV": {"300 K": [-0.18, -0.12, -0.06, 0.01], "600 K": [-0.4, -0.28, -0.16, -0.04], "900 K": [-0.65, -0.47, -0.29, -0.1]}, "conductivity_mass_in_electron_masses": {"300 K": [3.2, 3.2, 3.2, 3.3], "600 K": [3.7, 3.7, 3.7, 3.7], "900 K": [4.2, 4.2, 4.2, 4.3]}, "seebeck_mass_in_electron_masses": {"300 K": [9.9, 9.9, 9.9, 9.5], "600 K": [7.7, 7.7, 7.6, 7.4], "900 K": [6.5, 6.5, 6.4, 6.3]}, "highest_power_factor_over_relaxation_time_1e10_W_per_m_K2_s": {"300 K": 34, "600 K": 47, "900 K": 51}, "doping_at_that_power_factor_per_cm3": {"300 K": 1e+21, "600 K": 1e+21, "900 K": 1e+21}, "seebeck_coefficient_at_that_power_factor_microvolt_per_K": {"300 K": 198, "600 K": 251, "900 K": 281}, "gap_of_these_bands_eV": 3.33}, "structure": {"cell": {"a": 10.282, "b": 5.933, "c": 5.962, "beta": 125.35}, "sites": [["Ba", "4i", 0.2498, 0, 0.7487], ["Ca", "2a", 0, 0, 0], ["W", "2d", 0, 0.5, 0.5], ["O", "4i", 0.272, 0, 0.2342], ["O", "8j", 0.0195, 0.2708, 0.2922]], "relaxed_in": "r²SCAN", "starting_structure": "a calculated one from the Materials Project"}, "ground_state": {"method": "r²SCAN", "program": "dft", "energy_above_hull_meV_per_atom": 0, "magnetic_order": "none"}, "notes_on_the_results": {"notes": ["The bands have a gap of 3.33 eV, against a gap of 3.34 eV without spin–orbit coupling.", "Within 0.3 eV of their top, the valence bands have maxima at the zone-boundary point k = (0.5, 0.5, −0.5) (2 valleys), at Γ (one valley, 0.01 eV lower), at Γ (one valley, shared by 2 bands, 0.05 eV lower), at Γ (one valley, 0.24 eV lower) and further off at other points. Here k is in the reciprocal axes of the conventional cell. Valleys with a barrier of under 15 meV between them count as one.", "The highest power factor is sought among the dopings of 10¹⁷ to 10²¹ per cm³ that give the coefficient the carriers' own sign, and leave the Fermi level within 0.5 eV of the gap. At 300, 600 and 900 K it is still rising at one of those limits."]}, "run_times": {"this_property": ["r²SCAN+SOC single point with band energies, 2 runs (10 atoms, 4×4×4 k-mesh): 17 s (bands at 80 k-points) and 35 s (bands at 275 k-points) on 16 vCPUs (AMD EPYC).", "BoltzTraP2, band interpolation and Boltzmann transport (10 atoms, 12 bands, 323 irreducible k-points): 6 s on 4 vCPUs (AMD EPYC).", "BoltzTraP2, band interpolation and search for valleys (10 atoms, 12 bands, 323 irreducible k-points): 3 s on 4 vCPUs (AMD EPYC).", "Together these used 14 vCPU-minutes."]}}